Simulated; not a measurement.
{"guest": "S", "face": "NiAl(100)", "about": "S on the face and between the atoms under it. That bears on whether it gathers at the face of a growing film of NiAl, or is buried in it. The face was cut from the crystal with a = 2.88 Å, with Al outermost.", "coverage": "1 S atom in the cell, or 1.5 on each nm²", "method": "Plane-wave PAW DFT in VASP 6.6.1, with its usual datasets at 450 eV. rev-vdW-DF2 made the structures, from the proposals of the learned potential PET-MAD. RPBE, BEEF-vdW and r²SCAN+rVV10 are single points on those, with all lengths scaled to each one's own lattice. The face is an ideal one, in a small cell with no other defect, and energies are electronic unless they say otherwise. The slab is Al40Ni32, 11.5 Å thick with its lowest 24 atoms held, in a cell of 0.66 nm² by 25 Å. Its k-mesh is 3×3 for structures and 4×4 shifted for energies, which are extrapolated from a Gaussian smearing of 0.2 eV, and have a dipole correction. The slab's runs have no spin, and each state was tested for a magnet from one start in rev-vdW-DF2. Against rev-vdW-DF2's, lengths are +1.3% in RPBE, +0.7% in BEEF-vdW, -0.7% in r²SCAN+rVV10. A depth is measured from the surface that a ball of radius 4 Å traces as it rolls over the film's nuclei. An atom is on the face where that is negative, shallow down to 2.15 Å, and deep from there to 4.3 Å.", "search": "PET-MAD relaxed 48 starts of the atom, on the face and under it, and found 4 minima that leave the other atoms on their sites. DFT relaxed the lowest few of each zone, and also started in up to three shallow holes where PET-MAD has no minimum. A zone's state is the lowest that ended there. Any structure in which whole planes of the film had slid was set aside, even if lower, since these values are for the unfaulted film.", "known_errors": ["Our check against measurements, mostly quoted ones, had only lone atoms in pure metals, with no halogen and only two on a lattice site. It added the interstitials' zero-point energies. For the deepest H's energy against the enthalpy of solution in the bulk, in 14 cases (H), rev-vdW-DF2 was off by a mean 0.11 eV (24% of their mean size), and by 21% in the changes between them, which met our mark. The first figure is 42% in RPBE, 52% in BEEF-vdW and 23% in r²SCAN+rVV10. For the face's state against the deepest, beside the enthalpy of segregation, in 15 cases (C, S, Si and H), rev-vdW-DF2 was off by a mean 0.29 eV (23% of their mean size), and by 56% in the changes between them, which missed our mark. The first figure is 25% in RPBE, 25% in BEEF-vdW and 30% in r²SCAN+rVV10. Those on a lattice site were off by 0.70 eV (50%) and 0.75 eV (79%), against measurements that we had marked beforehand as weak.", "In random samples, the differences between a case's states and tops moved by a mean 0.01 eV (1% of their mean size) and at most 0.10 eV, in 174 cases, with two more k-points each way in rev-vdW-DF2. Lone atoms' formation energies then moved by a mean 0.01 eV (1% of their mean size) and at most 0.14 eV, in 171 cases. The Bader charges' grid wasn't tested.", "Our DFT code, a second code with its own datasets, differed on the energies between states and tops by a mean 0.02 eV (1% of their mean size) and at most 0.14 eV, in 122 cases, and in r²SCAN+rVV10 by a mean 0.02 eV (1% of their mean size) and at most 0.15 eV, in 122 cases. It didn't repeat the formation energies.", "On lattice sites, a larger slab moved those differences in rev-vdW-DF2 by a mean 0.11 eV (13% of their mean size) and at most 0.53 eV, in 18 cases, and the formation energies by a mean 0.09 eV (5% of their mean size) and at most 0.59 eV, in 20 cases.", "Between the atoms, a larger slab moved those differences in rev-vdW-DF2 by a mean 0.08 eV (4% of their mean size) and at most 0.37 eV, in 9 cases, and the formation energies by a mean 0.05 eV (4% of their mean size) and at most 0.20 eV, in 9 cases.", "With three times the starts, on the same potential, 1 of 119 states and 1 of 15 tops were new or over 0.05 eV lower."], "states": {"on the face": {"formation_energy_eV": {"from": "H2S less H2, in the gas", "rev-vdW-DF2": -2.29, "RPBE": -1.88, "BEEF-vdW": -2.18, "r²SCAN+rVV10": -2.41, "range": "0.53 eV, 24% of their mean size", "signs": "agree"}, "in_rev-vdW-DF2": {"depth_Å": -2.1, "height_over_the_clean_face's_outermost_atoms_Å": 1.61, "nearest_neighbours_Å": {"Al": [2.54, 2.54, 2.55, 2.56]}, "bader_charge_e": -1.48, "largest_move_of_a_film_atom_Å": 0.25, "strain_energy_of_the_film_without_its_guests_on_the_structures_mesh_eV": 0.1, "wavenumbers_cm-1": "72 73 248", "it_and_its_neighbours_Å": "S 0.00 0.00 1.61; Al -0.01 1.95 -0.01; Al 1.96 -0.01 -0.01; Al -1.97 -0.01 -0.01; Al -0.01 -1.97 -0.01"}}, "shallow": "No minimum was found that leaves the other atoms on their sites. DFT's starts there ended 2 on the face and 2 with one of the film's atoms moved by over 1.5 Å. The lowest structure at that depth, with one of the film's atoms moved by over 1.5 Å, lies +2.98 eV from the state on the face, in rev-vdW-DF2 on the structures' mesh.", "deep": "No minimum was found that leaves the other atoms on their sites. DFT's starts there ended 2 with one of the film's atoms moved by over 1.5 Å. The lowest structure at that depth, with one of the film's atoms moved by over 1.5 Å, lies +4.05 eV from the state on the face, in rev-vdW-DF2 on the structures' mesh."}, "doubts": ["Some of these results are doubtful; see the notes after them."], "notes_on_the_results": {"doubts": ["The clean slab may be a magnet, as its test with spin gave no usable energy."]}, "run_times": ["rev-vdW-DF2 single points on a crystal at several volumes in VASP (2 atoms): 381 s on 16 vCPUs (AMD EPYC).", "RPBE single points on a crystal at several volumes in VASP (2 atoms): 28 s on 16 vCPUs (AMD EPYC).", "BEEF-vdW single points on a crystal at several volumes in VASP (2 atoms): 385 s on 16 vCPUs (AMD EPYC).", "r²SCAN+rVV10 single points on a crystal at several volumes in VASP (2 atoms): 86 s on 16 vCPUs (AMD EPYC).", "a search with the learned potential PET-MAD, 3 runs (72 to 73 atoms): 48 to 198 s each on 16 vCPUs (AMD EPYC, Intel Xeon).", "rev-vdW-DF2 relaxation of a slab in VASP, with the learned potential PET-MAD choosing the steps, 11 runs (72 to 73 atoms): 341 to 9,255 s each on 16 vCPUs (AMD EPYC, Intel Xeon).", "rev-vdW-DF2 single point on a slab in VASP, with Bader's charges by critic2, 4 runs (72 to 73 atoms): 457 to 837 s each on 16 vCPUs (AMD EPYC, Intel Xeon).", "RPBE, BEEF-vdW and r²SCAN+rVV10 single points on a slab in VASP, 2 runs (72 to 73 atoms): 2,121 to 2,878 s each on 16 vCPUs (AMD EPYC, Intel Xeon).", "rev-vdW-DF2 test for spin in VASP (72 atoms): 5,121 s on 16 vCPUs (AMD EPYC).", "rev-vdW-DF2 test for spin, force constants of a guest, and single point without it in VASP, 2 runs (73 atoms): 8,446 to 8,895 s each on 16 vCPUs (AMD EPYC).", "rev-vdW-DF2 relaxation of a molecule, and its single points in four functionals, in VASP, 2 runs (2 to 3 atoms): 132 to 206 s each on 16 vCPUs (AMD EPYC)."]}